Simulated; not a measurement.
{"formula": "Hf4CuGa", "space_group": "P4/mcc", "property": "plasma frequency and Fermi velocity", "method": {"name": "r²SCAN", "program": "The DFT code and BoltzTraP2 26.3.1", "known_error": "In our tests on 28 metals, its plasma frequencies missed the measured ones by 13% in the median and were mostly too high, most of all in the magnets Fe and FeSn, at 1.7 and 2.6 times the measured."}, "notes": ["BoltzTraP2 interpolated the bands from 576 irreducible k-points. The sums over the Fermi surface are at 300 K, without spin–orbit coupling. The plasma frequency is Drude's, unscreened. All electrons are taken to have one mean free path λ, which isn't calculated. Correlations that make electrons heavier are left out."], "values": {"plasma_frequency_eV": 3.22, "rms_fermi_velocity_1e5_m_per_s": 2.66, "resistivity_times_mean_free_path_1e-16_ohm_m2": 14.2, "lowest_plasma_frequency_eV": 2.34, "highest_plasma_frequency_eV": 4.5, "resistivity_times_mean_free_path_along_best_axis_1e-16_ohm_m2": 7.74, "resistivity_times_mean_free_path_along_worst_axis_1e-16_ohm_m2": 24.4}, "structure": {"cell": {"a": 6.595, "c": 5.261}, "sites": [["Hf", "8m", 0.1529, 0.3392, 0], ["Cu", "2a", 0, 0, 0.25], ["Ga", "2c", 0.5, 0.5, 0.25]], "relaxed_in": "r²SCAN", "starting_structure": "a calculated one from the Alexandria database"}, "ground_state": {"method": "r²SCAN", "program": "dft", "energy_above_hull_meV_per_atom": 45, "magnetic_order": "none"}, "notes_on_the_results": {"notes": ["The plasma frequency is 2.34 eV in the ab plane and 4.50 along c, with a root mean square of 3.22. On their own k-mesh, these sums have 1.07 states per eV and atom at the Fermi level.", "The resistivity times λ is 24.4 × 10⁻¹⁶ Ω m² in the ab plane and 7.74 along c, with a harmonic mean of 14.2."]}, "run_times": {"this_property": ["r²SCAN single point with band energies (12 atoms, 180 k-points, bands at 42 k-points): 42 s on 4 vCPUs (Intel Xeon).", "r²SCAN single point with band energies, 6 runs (12 atoms, 180 k-points): from 23 s (bands at 100 k-points) to 58 s (bands at 320 k-points) on 16 vCPUs (Intel Xeon), summing to 4.7 min.", "BoltzTraP2, band interpolation and Boltzmann transport, 4 runs (12 atoms, 10 bands): from 3 s (42 irreducible k-points) to 5 s (576 irreducible k-points) on 4 vCPUs (Intel Xeon), summing to 14 s.", "Together these used 79 vCPU-minutes."]}}